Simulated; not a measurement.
{"formula": "Ce2N2S", "space_group": "P-3m1", "property": "refractive index and optical absorption", "method": {"name": "r²SCAN by independent particles, moved to HSE06's gap, without excitons, local fields, phonons or spin–orbit coupling", "program": "dft", "known_error": "In our tests on 54 crystals with direct gaps over 1.2 eV, it missed the refractive index measured below the gap by 3% on average, while Abbe numbers were about a quarter too high, and absorption near the edge was often only half the measured."}, "notes": ["r²SCAN misplaces the f levels of Ce, so the transitions from or to them are unreliable.", "The onsets share the error of HSE06's gap. In our three tests on gaps that end in an empty f level, HSE06 without spin–orbit coupling lay 0 to 1.1 eV above the measured optical gap."], "caution": "Some of these results are doubtful; see the notes after them.", "values": {"refractive_index_at_long_wavelengths": 3.09, "electronic_permittivity": 9.53, "refractive_index_at_589_nm": 4.06, "birefringence_at_long_wavelengths": 0.006, "birefringence_at_589_nm": 0.004, "abbe_number": null, "onset_of_direct_absorption_at_1_per_μm_eV": 2.14, "onset_above_band_gap_eV": 0.14, "onset_of_direct_absorption_at_10_per_μm_eV": 2.2, "direct_absorption_at_589_nm_per_μm": 0.13, "efficiency_of_an_ideal_solar_cell_0.5_μm_thick_by_direct_absorption_percent": 18.5}, "structure": {"cell": {"a": 3.901, "c": 6.748}, "sites": [["Ce", "2d", "1/3", "2/3", 0.2884], ["N", "2d", "1/3", "2/3", 0.6283], ["S", "1a", 0, 0, 0]], "relaxed_in": "r²SCAN", "starting_structure": "a calculated one, made by putting other elements into a structure from the Materials Project or the Crystallography Open Database and relaxing it with the learned potential PET-OMat"}, "ground_state": {"method": "r²SCAN", "program": "dft", "energy_above_hull_meV_per_atom": 0, "magnetic_order": "none"}, "notes_on_the_results": {"notes": ["Every transition is moved up by 0.80 eV, which makes the least direct gap 2.08 eV, as in HSE06. The band gap in HSE06 is 2.00 eV, and without phonons nothing is absorbed between the two.", "The transition across r²SCAN's least direct gap, at Γ, is forbidden or nearly so: its Kane energy 2|p|²/m is under 0.01 eV. No transition at that point up to 3.0 eV higher has a mean Kane energy of 1 eV.", "The polarisations' onsets lie close together: their spread, from where one reaches 1 per μm to where all do, is 0.02 eV.", "Up to 9 eV, the mean ε₂, smoothed by 0.1 eV, has peaks of 14 at 2.6 eV, 13 at 3.2 eV and 8.7 at 8.3 eV.", "Light of 589 nm lies above the direct gap, so the index there is the real part of a complex one, which we haven't tested and which can change fast with the wavelength. The mean index rises by 0.8512 from 656 to 486 nm, for an Abbe number of 3.6, which doesn't count, since the crystal absorbs at or near those wavelengths.", "Sunlight (AM1.5G) offers 14.7 mA/cm² above the band gap of 2.00 eV, of which a film 500 nm thick on a mirror, with no reflection at its front, absorbs 11.9 by direct transitions. With only the radiative loss of a perfect absorber with that gap, a film's efficiency would be 18.5%.", "The remaining notes are on the crystal's structure and ground state.", "At its size, the gap in r²SCAN is typically 20 to 40% too narrow, by our tests, and can be under half the real one."]}, "run_times": {"this_property": ["HSE06 single point with band energies (5 atoms, 196 k-points, bands at 5 k-points): 45 s on 16 vCPUs (Intel Xeon).", "r²SCAN single point with independent-particle optics (5 atoms, 240 k-points, 63 bands, k·p interpolation between the k-points): 24 s on 4 vCPUs (Intel Xeon).", "r²SCAN single point with independent-particle optics (5 atoms, 240 k-points, 1 k-point for the optics, 32 empty bands): 8 s on 4 vCPUs (Intel Xeon).", "Together these used 14 vCPU-minutes."]}}